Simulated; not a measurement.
{"formula": "BaMn(SeO4)2", "space_group": "R-3", "property": "electric field gradients and quadrupole couplings", "method": {"name": "r²SCAN+U (U = 1.7 eV on Mn)", "program": "dft", "known_error": "In our tests on 74 crystals, none a known magnet or with a U, 83 quadrupole couplings lay typically 10% from the measured ones, but small ones can be far off, and in four salts with nearly degenerate d orbitals Fe's Mössbauer splittings were mostly 1.6 to 3 times too large."}, "notes": ["The gradients are for atoms at rest. Vzz is the tensor's principal value of largest size. A coupling is the size of eQVzz/h, for the isotope's tabulated quadrupole moment Q (Stone, IAEA, INDC(NDS)-0833, 2021). A site's number counts its element's sites in the structure's order.", "The gradients are those of the magnetic state, whose order, uneven filling of the orbitals or slight distortion can give a site a gradient or an asymmetry that the structure's symmetry forbids. Where it makes a site's atoms differ, the largest is given. An NQR line leaves out the hyperfine field of that order, which would split it.", "The remaining notes are on the crystal's structure and ground state.", "In our tests on oxides of divalent Mn or Ni, the gap in r²SCAN with a U was mostly too narrow, by up to 1.8 eV.", "r²SCAN+U can choose the wrong magnetic order, or give one to a crystal that really has none."], "caution": "The crystal's structure or ground state is in some doubt; see the notes after the results.", "values": {"sites": {"Ba": {"Vzz_1e21_V_per_m2": 3.83, "asymmetry": 0.0, "isotope": "137Ba", "quadrupole_coupling_size_MHz": 21.8, "highest_NQR_line_MHz": 10.9}, "Mn": {"Vzz_1e21_V_per_m2": -0.76, "asymmetry": 0.0, "Vzz_axis": "along c", "isotope": "55Mn", "quadrupole_coupling_size_MHz": 6.09, "highest_NQR_line_MHz": 1.83}, "Se": {"Vzz_1e21_V_per_m2": -0.75, "asymmetry": 0.0}, "O1": {"Vzz_1e21_V_per_m2": 16.4, "asymmetry": 0.0, "isotope": "17O", "quadrupole_coupling_size_MHz": 10.2, "highest_NQR_line_MHz": 3.05}, "O2": {"Vzz_1e21_V_per_m2": 17.2, "asymmetry": 0.21, "isotope": "17O", "quadrupole_coupling_size_MHz": 10.6, "highest_NQR_line_MHz": 3.17}}}, "structure": {"cell": {"a": 5.106, "c": 22.674}, "sites": [["Ba", "3a", 0, 0, 0], ["Mn", "3b", 0, 0, 0.5], ["Se", "6c", 0, 0, 0.2447], ["O", "6c", 0, 0, 0.3176], ["O", "18f", 0.0025, 0.3107, 0.2239]], "relaxed_in": "r²SCAN+U (U = 1.7 eV on Mn)", "starting_structure": "a calculated one from the Alexandria database"}, "ground_state": {"method": "r²SCAN+U", "program": "dft", "energy_above_hull_meV_per_atom": 52, "magnetic_order": "ferromagnetic", "kind_of_order_is_decided_in_this_method": false}, "notes_on_the_results": {"notes": ["By Löwdin's projections, Mn's d orbitals hold 5.18 electrons, and dxy + dx²−y² − (dxz + dyz)/2 − dz² is −0.01, with z along the axis of Vzz. These counts move charge from anions to cations, so they compare only between sites with like neighbours, and to about 0.03 electron. A positive imbalance makes Vzz more positive, but uneven p orbitals, which aren't counted, often outweigh it.", "The remaining notes are on the crystal's structure and ground state.", "The magnetic order is undecided, since the lowest states are too close to rank with confidence.", "The gap depends on the order: in r²SCAN+U and on the same k-points, another state, with opposed spins and no net moment, has a gap that is 0.12 eV wider."]}, "run_times": {"this_property": ["r²SCAN+U single point with electric field gradients (12 atoms, 256 k-points, spin-polarised): 11 s on 16 vCPUs (AMD EPYC).", "r²SCAN+U single point (12 atoms, 256 k-points, spin-polarised): 15 s on 16 vCPUs (AMD EPYC).", "Together these used 6.9 vCPU-minutes."]}}